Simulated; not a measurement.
{"formula": "Y2ScMgC", "space_group": "P4/mmm", "property": "plasma frequency and Fermi velocity", "method": {"name": "r²SCAN", "program": "The DFT code and BoltzTraP2 26.3.1", "known_error": "In our tests on 28 metals, its plasma frequencies missed the measured ones by 13% in the median and were mostly too high, most of all in the magnets Fe and FeSn, at 1.7 and 2.6 times the measured."}, "notes": ["BoltzTraP2 interpolated the bands from 165 irreducible k-points. The sums over the Fermi surface are at 300 K, without spin–orbit coupling. The plasma frequency is Drude's, unscreened. All electrons are taken to have one mean free path λ, which isn't calculated. Correlations that make electrons heavier are left out.", "These are the figures of the magnetic order that is given, and can change much with that order."], "caution": "The crystal's structure or ground state is in some doubt; see the notes after the results.", "values": {"plasma_frequency_eV": 2.15, "rms_fermi_velocity_1e5_m_per_s": 2.18, "resistivity_times_mean_free_path_1e-16_ohm_m2": 27.3, "lowest_plasma_frequency_eV": 1.83, "highest_plasma_frequency_eV": 2.68, "resistivity_times_mean_free_path_along_best_axis_1e-16_ohm_m2": 21.0, "resistivity_times_mean_free_path_along_worst_axis_1e-16_ohm_m2": 32.1, "spin_polarisation_of_current_percent": -16}, "structure": {"cell": {"a": 5.04, "c": 4.538}, "sites": [["Y", "2e", 0, 0.5, 0.5], ["Sc", "1a", 0, 0, 0], ["Mg", "1c", 0.5, 0.5, 0], ["C", "1b", 0, 0, 0.5]], "relaxed_in": "r²SCAN", "starting_structure": "a calculated one from the Alexandria database"}, "ground_state": {"method": "r²SCAN", "program": "dft", "energy_above_hull_meV_per_atom": 17, "magnetic_order": "ferromagnetic", "kind_of_order_is_decided_in_this_method": false}, "notes_on_the_results": {"notes": ["The plasma frequency is 1.83 eV in the ab plane and 2.68 along c, with a root mean square of 2.15.", "The resistivity times λ is 32.1 × 10⁻¹⁶ Ω m² in the ab plane and 21.0 along c, with a harmonic mean of 27.3.", "The mean plasma frequency is 1.40 eV for the majority spin and 1.64 eV for the minority spin, which add in squares. In these sums the two spins have 0.19 and 0.68 states per eV and atom, with root-mean-square velocities of 3.04 and 1.87 × 10⁵ m/s. With one relaxation time, the current's spin polarisation is 16%, in favour of the minority spin.", "The remaining notes are on the crystal's structure and ground state.", "The magnetic order is undecided, since the lowest states are too close to rank with confidence. DFT often gives a metal weak moments that the real one lacks, so this one's may not be real."]}, "run_times": {"this_property": ["r²SCAN single point with band energies (5 atoms, 768 k-points, bands at 75 k-points, spin-polarised): 19 s on 4 vCPUs (AMD EPYC).", "r²SCAN single point with band energies, 2 runs (5 atoms, 768 k-points, spin-polarised): 9 s (bands at 165 k-points) and 15 s (bands at 320 k-points) on 16 vCPUs (AMD EPYC).", "BoltzTraP2, band interpolation and Boltzmann transport, 2 runs (5 atoms, 10 bands): 4 s (75 irreducible k-points) and 4 s (165 irreducible k-points) on 4 vCPUs (AMD EPYC).", "Together these used 8.2 vCPU-minutes."]}}